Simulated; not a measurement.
{"formula": "Au2ZnAl", "space_group": "P4mm", "property": "electric field gradients and quadrupole couplings", "method": {"name": "r²SCAN", "program": "dft", "known_error": "These runs use's own PAW data, which differ from the ground state's."}, "notes": ["The gradients are for atoms at rest. Vzz is the tensor's principal value of largest size. A coupling is the size of eQVzz/h, for the isotope's tabulated quadrupole moment Q (Stone, IAEA, INDC(NDS)-0833, 2021). A site's number counts its element's sites in the structure's order.", "Spin–orbit coupling is left out, which can move the gradients at and beside Au. In our tests it moved some heavy elements' by next to nothing, and Bi's in Bi₂Se₃ by over half."], "caution": "Some of these results are doubtful; see the notes after them.", "values": {"sites": {"Au1": {"Vzz_1e21_V_per_m2": -16.0, "asymmetry": 0.0, "Vzz_axis": "along c (towards a neighbouring Zn)", "isotope": "197Au", "quadrupole_coupling_size_MHz": 212, "highest_NQR_line_MHz": 106}, "Au2": {"Vzz_1e21_V_per_m2": -14.9, "asymmetry": 0.0, "Vzz_axis": "along c (towards a neighbouring Al)", "isotope": "197Au", "quadrupole_coupling_size_MHz": 196, "highest_NQR_line_MHz": 98.2}, "Zn": {"Vzz_1e21_V_per_m2": -4.02, "asymmetry": 0.0, "isotope": "67Zn", "quadrupole_coupling_size_MHz": 11.9, "highest_NQR_line_MHz": 3.56}, "Al": {"Vzz_1e21_V_per_m2": -2.57, "asymmetry": 0.0, "isotope": "27Al", "quadrupole_coupling_size_MHz": 9.11, "highest_NQR_line_MHz": 2.73}}}, "structure": {"cell": {"a": 3.504, "c": 5.341}, "sites": [["Au", "1a", 0, 0, 0], ["Au", "1b", 0.5, 0.5, 0.3267], ["Zn", "1a", 0, 0, 0.5117], ["Al", "1b", 0.5, 0.5, 0.8123]], "relaxed_in": "r²SCAN", "starting_structure": "a calculated one from the Alexandria database"}, "ground_state": {"method": "r²SCAN", "program": "dft", "energy_above_hull_meV_per_atom": 11, "magnetic_order": "none"}, "notes_on_the_results": {"notes": ["By Löwdin's projections in the DFT code, Au1's d orbitals hold 9.65 electrons, and dxy + dx²−y² − (dxz + dyz)/2 − dz² is −0.02, with z along the axis of Vzz; Au2's d orbitals hold 9.72 electrons, and dxy + dx²−y² − (dxz + dyz)/2 − dz² is +0.07, with z along the axis of Vzz. These counts move charge from anions to cations, so they compare only between sites with like neighbours, and to about 0.03 electron. A positive imbalance makes Vzz more positive, but uneven p orbitals, which aren't counted, often outweigh it.", "The gradient at Au1 and Au2 is less sure than the known error says. Those of linear gold(I) were 11 to 38% too small, and those of square-planar gold(III) up to 1.9 mm/s off, most of all where the measured one is near zero.", "At Zn and Al, a coarser mesh of k-points may change the gradient by up to a quarter, or by 0.04 × 10²¹ V/m² where it is small."]}, "run_times": {"this_property": ["r²SCAN single point with electric field gradients (4 atoms, 15,360 k-points): 76 s on 4 vCPUs (Intel Xeon).", "r²SCAN single point with electric field gradients on a coarser k-mesh as a check (4 atoms, 5,780 k-points): 23 s on 4 vCPUs (Intel Xeon).", "r²SCAN single point (4 atoms, 3,136 k-points): 26 s on 4 vCPUs (AMD EPYC).", "Together these used 8.3 vCPU-minutes."]}}